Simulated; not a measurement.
{"material": "amorphous ZrO₂", "defect": "C in place of Zr", "method": "These results are calculated by density functional theory, in the hybrid HSE06 unless a key names another functional. The film is modelled by 6 periodic cells, with no surface, which were chosen from 12 for a low energy and a wide gap. First the learned potential PET-MAD-S 1.6 quenched them from the melt at about 70 K/ps, with springs to keep hot anions from pairing. r²SCAN then aged each by keeping whichever of over 100 local disturbances lowered it, and r²SCAN+rVV10 relaxed it to zero stress. Plain r²SCAN then relaxed its atoms once more. Each site is a random Zr atom of a cell. The film only relaxes about the defect, and isn't melted or annealed with it, so an impurity that was there during growth may be bonded otherwise. Our plane-wave PAW DFT code relaxed each charge at fixed volume and spin, first in r²SCAN (500 eV) from distorted starts and from the neighbouring charges' structures, and then in HSE06 (450 eV) from the best of those, at Γ. Spin–orbit coupling and zero-point motion are left out. Charged cells have Kumagai and Oba's correction, and vertical levels that of Gake et al., both in our own code, with the film's dielectric constants from perturbation theory in r²SCAN, at Γ in one to three of its cells.", "known_error": "In our tests, mostly on vacancies, H and main-group guests in oxides and nitrides, a site's thermodynamic level in HSE06 moved by 0.05 eV in VASP at the same structures (root mean square), by 0.2 in a cell four times as large, and by 0.2 with 60% more starts, which moved a mean of six sites by 0.1. Most hardly moved, and a few by 1 eV or more. Those starts moved HSE06's vertical levels by 0.4 eV, and formation energies in both HSE06 and r²SCAN by 0.2, apart from two sites in Si₃N₄. Where we compared them, HSE06's gaps of such cells lay from about 1.5 eV under measured ones (SiO₂ and AlN) to about 1 over (Nb₂O₅), so whether a level near an edge is in a real film's gap isn't settled.", "check_against_measurements": "In HSE06, eleven vertical levels in amorphous oxides were 0.9 eV from measured absorption, photoemission and detrapping energies (root mean square), which misses our bar of 0.6, though an absorption also has the attraction that these leave out. The error in a change was 1.2 eV, against 2.1 for predicting none. HSE06's thermodynamic levels in two silicate glasses failed against redox potentials in melts: under 80% of pairs were in order, and changes were worse than predicting none. A melt compensates each charge and these cells don't, and the errors follow the defect's charge, by about 1 eV for each unit.", "definitions": "A level is the Fermi level at which two relaxed charges are equal in energy, whatever barrier lies between them. A vertical level keeps the atoms of its first charge, and has no attraction between electron and hole. Each method's edges are its own highest filled and lowest empty levels of the same cell with nothing added. They can be tail states, and they and the film's own traps can lie on the miscoordinated atoms that a fast quench leaves. U is the level at which a charge gains an electron less that at which it loses one. It is given only at sites where every carrier is on or beside the defect, and the spin on the C changes in both steps with no bond between anions made or broken, so its mean needn't be the difference of the mean levels. A carrier counts as spread if under about half of it lies in a sphere of 15 atoms' volume. So small a cell can't hold a shallow, hydrogen-like state. A state with no unpaired electron is spin-restricted. Each method has its own state of each charge, which is the lowest that it found, except that one with a spread carrier has to be 0.7 eV lower to count, and one with a carrier trapped elsewhere 0.5 eV. Charges that weren't tried can be lower, as the film itself can trap further carriers. A bond is any contact within 0.45 Å of the covalent radii's sum that no third atom bridges at over 80°. Formation energies have the Fermi level at the method's own valence edge, and exchange atoms with graphite and ω-Zr. They leave out what the glass itself gained, where undoing the defect shows a gain. If the C held all the change, its formal valence would be the charge plus 4. An atom's spin or share is that in its Voronoi cell.", "charges_tried": ["+1", "0", "−1", "−2"], "site": "4 of 6", "place_angstrom": [5.67, 6.0, 8.92], "bonds_of_the_Zr_that_was_there_in_r2scan": "O at 2.06, O at 2.14, O at 2.16, O at 2.20, O at 2.20, O at 2.22, O at 2.23 Å", "the_host_cells_atoms_by_number_of_bonds_in_r2scan": {"O": {"2": 1, "3": 39, "4": 31, "5": 1}, "Zr": {"5": 1, "6": 10, "7": 18, "8": 6, "9": 1}}, "structure_before_relaxing_made_from_the_r2scan_host": {"lattice_angstrom": [[11.041, -0.107, 0.122], [-0.105, 10.782, 0.028], [0.122, 0.026, 10.953]], "positions_angstrom": {"O1": [5.51, 8.08, 8.32], "O2": [8.86, 9.59, 6.84], "O3": [7.61, 2.28, 3.08], "O4": [1.16, 2.98, 8.62], "O5": [11.15, 0.5, 3.02], "O6": [10.38, 8.75, 3.16], "O7": [1.52, 3.02, 2.98], "O8": [6.47, 6.99, 5.69], "O9": [3.62, 4.67, 4.07], "O10": [1.68, 5.75, 6.64], "O11": [10.13, 2.62, 3.97], "O12": [0.01, 10.02, 5.31], "O13": [8.97, 2.96, 6.81], "O14": [3.44, 6.19, 1.74], "O15": [5.95, 10.81, 1.0], "O16": [10.96, 1.45, 0.61], "O17": [1.36, 7.7, 2.43], "O18": [6.65, 10.37, 7.87], "O19": [3.98, 9.47, 10.57], "O20": [6.3, 4.5, 7.44], "O21": [0.98, 7.93, 10.6], "O22": [0.72, 5.46, 1.34], "O23": [4.55, 5.43, 10.55], "O24": [4.47, 9.23, 6.11], "O25": [5.47, 8.26, 1.84], "O26": [9.02, 11.32, 9.09], "O27": [6.74, 1.75, 6.03], "O28": [7.2, 5.17, 1.77], "O29": [3.93, 6.95, 5.13], "O30": [5.68, 6.32, 3.46], "O31": [2.52, 0.99, 10.52], "O32": [7.64, -1.32, 10.39], "O33": [5.76, 2.84, 0.75], "O34": [9.82, 8.29, 8.94], "O35": [1.56, 7.88, 5.03], "O36": [2.75, 9.08, 8.3], "O37": [1.91, 10.08, 1.52], "O38": [4.08, 3.5, 6.29], "O39": [7.22, 4.72, 9.86], "O40": [0.88, 5.55, 4.19], "O41": [8.94, 8.22, 0.98], "O42": [7.56, 8.13, 3.37], "O43": [6.88, 9.59, 5.28], "O44": [6.84, 4.45, 4.73], "O45": [9.06, 0.79, 5.12], "O46": [0.67, 7.89, 7.31], "O47": [8.34, 10.53, 2.71], "O48": [5.5, -0.41, 3.36], "O49": [9.83, 6.15, 10.54], "O50": [5.21, 0.97, 9.47], "O51": [3.99, 3.34, 8.91], "O52": [4.86, 1.91, 4.15], "O53": [9.47, 3.35, 9.7], "O54": [9.57, 6.08, 2.7], "O55": [1.84, 5.56, 9.3], "O56": [7.26, 2.23, 8.6], "O57": [9.19, 7.46, 5.36], "O58": [6.47, 7.07, 10.67], "O59": [8.13, 1.59, 0.54], "O60": [2.18, 0.72, 4.27], "O61": [10.13, 5.5, 7.65], "O62": [3.83, 1.21, 1.72], "O63": [4.37, 0.84, 7.04], "O64": [9.39, 4.86, 4.84], "O65": [3.43, 8.74, 3.34], "O66": [2.5, 3.34, 0.59], "O67": [1.54, 2.87, 5.88], "O68": [10.7, 0.94, 7.19], "O69": [9.55, 3.51, 1.63], "O70": [7.68, 6.7, 8.24], "O71": [0.52, 10.59, 9.18], "O72": [4.08, 5.98, 7.49], "Zr73": [10.72, 9.62, 7.65], "Zr74": [2.8, 7.58, 6.77], "Zr75": [7.3, 9.25, 1.59], "Zr76": [3.0, 2.78, 4.47], "Zr77": [8.45, 4.33, 8.25], "Zr78": [0.15, 6.69, 9.0], "Zr79": [5.44, 2.51, 7.7], "Zr80": [7.26, 0.61, 10.04], "Zr81": [8.38, 7.53, 10.12], "Zr82": [1.66, 1.44, 1.62], "Zr83": [7.89, 3.7, 0.48], "Zr84": [10.78, 4.38, 3.03], "Zr85": [10.85, 1.71, 9.5], "Zr86": [5.32, 11.05, 5.41], "Zr87": [4.04, 9.83, 1.67], "Zr88": [5.87, 1.57, 2.38], "Zr89": [5.1, 5.24, 5.52], "Zr90": [5.41, 8.26, 4.19], "Zr91": [10.85, 6.29, 5.84], "Zr92": [1.23, 9.45, 3.61], "Zr93": [1.96, 9.71, 10.28], "Zr94": [7.88, 6.15, 3.91], "Zr95": [2.4, 4.1, 7.58], "Zr96": [9.0, 9.47, 4.52], "Zr97": [2.4, 5.25, 0.23], "Zr98": [5.48, 6.19, 1.32], "Zr99": [2.59, 6.54, 3.58], "Zr100": [8.26, 3.01, 4.91], "Zr101": [0.26, 1.38, 5.06], "Zr102": [9.49, 1.45, 2.2], "Zr103": [7.15, 8.35, 7.05], "Zr104": [4.1, 2.28, 10.67], "Zr105": [10.69, 7.28, 1.55], "Zr106": [8.44, 0.9, 7.16], "Zr107": [4.62, 9.93, 8.41], "C108": [5.67, 6.0, 8.92]}}, "gap_in_hse06_ev": 4.98, "gap_in_r2scan_ev": 3.82, "levels": [{"charges": "+1/0", "above_valence_edge_in_hse06_ev": 0.88, "below_conduction_edge_in_hse06_ev": 4.1, "above_valence_edge_in_r2scan_ev": 0.27, "notes_on_hse06": ["Here a carrier lies mainly on the film's atoms beyond the defect's first neighbours at charge +1, in a trap that the film has anyway or that the defect made."]}, {"charges": "0/−1", "above_valence_edge_in_hse06_ev": 4.28, "below_conduction_edge_in_hse06_ev": 0.7, "above_valence_edge_in_r2scan_ev": 3.44, "notes_on_hse06": ["Here a carrier lies mainly on the film's atoms beyond the defect's first neighbours at charge −1, in a trap that the film has anyway or that the defect made."]}, {"charges": "−1/−2", "above_valence_edge_in_hse06_ev": 3.98, "below_conduction_edge_in_hse06_ev": 1.0, "above_valence_edge_in_r2scan_ev": 2.92, "notes_on_hse06": ["Here a carrier lies mainly on the film's atoms beyond the defect's first neighbours at charge −1, in a trap that the film has anyway or that the defect made."]}, {"charges": "0/−2", "above_valence_edge_in_hse06_ev": 4.13, "below_conduction_edge_in_hse06_ev": 0.85, "above_valence_edge_in_r2scan_ev": 3.18}], "vertical_levels": [{"from_charge": "−2", "to_charge": "−1", "above_valence_edge_in_hse06_ev": 1.04, "below_conduction_edge_in_hse06_ev": 3.94}], "states_in_hse06": [{"charge": "+1", "unpaired_electrons": 1, "carriers": "some trapped elsewhere in the film", "lowest_of_the_charges_tried_at_fermi_levels": "below 0.88 eV", "formation_energy_in_r2scan_ev": 7.85, "correction_included_in_hse06_ev": -0.16, "bonds_of_the_added_C": "O at 1.26, O at 1.28, O at 1.30 Å", "atoms_with_most_spin": [{"atom": "O6", "spin": 0.61, "from_the_added_atom_angstrom": 7.3, "bonds": "Zr at 2.11, Zr at 2.24, Zr at 2.25 Å"}, {"atom": "O17", "spin": 0.33, "from_the_added_atom_angstrom": 5.7, "bonds": "Zr at 2.06, Zr at 2.13, Zr at 2.13 Å"}], "unpaired_electrons_tried_in_either_method": [1], "starts": {"HSE06": 4, "r²SCAN": 10}, "largest_force_ev_per_angstrom": 0.037, "relaxed_positions_of_atoms_that_moved_over_0.15_angstrom": {"O1": [5.39, 8.09, 8.75], "O3": [7.58, 2.04, 3.17], "O4": [1.07, 2.83, 8.6], "O7": [1.6, 3.07, 2.84], "O9": [3.72, 4.72, 3.93], "O14": [3.47, 6.47, 1.71], "O15": [6.03, 10.73, 1.12], "O16": [10.97, 1.57, 0.76], "O17": [1.19, 7.67, 2.55], "O19": [3.92, 9.66, 10.59], "O20": [6.44, 4.4, 7.15], "O21": [1.27, 7.77, 10.63], "O23": [4.56, 6.56, 10.16], "O24": [4.54, 9.22, 6.27], "O25": [5.45, 8.34, 1.99], "O28": [6.52, 4.47, 1.62], "O31": [2.38, 1.15, 10.66], "O32": [7.5, -1.42, 10.33], "O33": [5.94, 2.38, 0.35], "O34": [9.94, 8.24, 9.06], "O38": [4.03, 3.74, 6.26], "O39": [7.59, 5.07, 9.93], "O41": [9.24, 8.47, 0.76], "O44": [7.02, 4.5, 4.55], "O47": [8.47, 10.38, 2.7], "O48": [5.36, -0.31, 3.43], "O49": [9.99, 6.2, 10.59], "O55": [1.76, 5.38, 9.28], "O57": [9.4, 7.45, 5.27], "O58": [7.27, 7.08, 11.75], "O59": [8.29, 1.47, 0.49], "O63": [4.32, 0.97, 6.94], "O64": [9.54, 4.86, 4.85], "O66": [3.33, 3.96, 0.5], "O69": [9.34, 3.53, 1.73], "O70": [7.79, 6.97, 8.15], "O72": [4.03, 6.53, 8.01], "Zr74": [2.75, 7.74, 6.73], "Zr75": [7.4, 9.08, 1.49], "Zr79": [5.44, 2.67, 7.64], "Zr81": [8.35, 7.36, 10.07], "Zr82": [1.62, 1.34, 1.76], "Zr83": [7.85, 3.59, 0.35], "Zr85": [10.74, 1.69, 9.63], "Zr89": [5.3, 5.2, 5.37], "Zr94": [8.11, 6.27, 4.11], "Zr95": [2.28, 3.99, 7.64], "Zr97": [2.38, 5.61, 0.19], "Zr98": [5.54, 6.14, 1.47], "Zr103": [7.0, 8.42, 7.13], "Zr105": [10.64, 7.25, 1.39], "Zr107": [4.49, 10.14, 8.34], "C108": [4.66, 7.04, 8.99]}}, {"charge": "0", "unpaired_electrons": 0, "lowest_of_the_charges_tried_at_fermi_levels": "above 0.88 eV and below 4.13 eV", "formation_energy_in_r2scan_ev": 8.12, "bonds_of_the_added_C": "O at 1.26, O at 1.28, O at 1.31 Å", "unpaired_electrons_tried_in_either_method": [0], "starts": {"HSE06": 2, "r²SCAN": 11}, "largest_force_ev_per_angstrom": 0.041, "relaxed_positions_of_atoms_that_moved_over_0.15_angstrom": {"O1": [5.4, 8.08, 8.71], "O3": [7.57, 2.08, 3.18], "O4": [1.09, 2.84, 8.61], "O7": [1.58, 3.09, 2.84], "O9": [3.73, 4.71, 3.93], "O14": [3.55, 6.38, 1.68], "O16": [10.97, 1.56, 0.75], "O19": [3.91, 9.63, 10.6], "O20": [6.44, 4.41, 7.17], "O21": [1.27, 7.78, 10.6], "O23": [4.59, 6.54, 10.12], "O25": [5.47, 8.34, 1.97], "O28": [6.53, 4.46, 1.62], "O30": [5.83, 6.35, 3.47], "O31": [2.38, 1.12, 10.66], "O32": [7.52, -1.42, 10.33], "O33": [5.92, 2.39, 0.34], "O34": [9.96, 8.27, 9.05], "O38": [4.04, 3.73, 6.26], "O39": [7.58, 5.06, 9.94], "O41": [9.28, 8.52, 0.78], "O44": [7.02, 4.51, 4.58], "O48": [5.37, -0.31, 3.42], "O49": [10.0, 6.23, 10.61], "O50": [5.1, 0.99, 9.36], "O55": [1.77, 5.4, 9.27], "O58": [7.32, 7.09, 11.76], "O59": [8.26, 1.47, 0.49], "O60": [2.16, 0.82, 4.15], "O63": [4.33, 0.97, 6.93], "O64": [9.54, 4.86, 4.87], "O66": [3.18, 3.89, 0.47], "O69": [9.34, 3.53, 1.72], "O70": [7.83, 6.95, 8.16], "O72": [4.03, 6.52, 7.97], "Zr74": [2.75, 7.75, 6.69], "Zr75": [7.41, 9.1, 1.5], "Zr79": [5.45, 2.67, 7.65], "Zr82": [1.62, 1.35, 1.78], "Zr83": [7.85, 3.59, 0.35], "Zr85": [10.75, 1.7, 9.62], "Zr89": [5.28, 5.21, 5.36], "Zr94": [8.1, 6.28, 4.15], "Zr95": [2.29, 4.0, 7.64], "Zr97": [2.36, 5.62, 0.2], "Zr98": [5.59, 6.15, 1.47], "Zr107": [4.5, 10.13, 8.32], "C108": [4.68, 7.02, 8.96]}}, {"charge": "−1", "unpaired_electrons": 1, "carriers": "some trapped elsewhere in the film", "formation_energy_in_r2scan_ev": 11.56, "correction_included_in_hse06_ev": 0.34, "bonds_of_the_added_C": "O at 1.26, O at 1.28, O at 1.30 Å", "atoms_with_most_spin": [{"atom": "Zr107", "spin": 0.33, "from_the_added_atom_angstrom": 3.2, "bonds": "O at 2.06, O at 2.10, O at 2.15, O at 2.20, O at 2.29, O at 2.31, O at 2.39 Å"}, {"atom": "Zr93", "spin": 0.33, "from_the_added_atom_angstrom": 4.1, "bonds": "O at 2.02, O at 2.03, O at 2.20, O at 2.22, O at 2.23, O at 2.30 Å"}], "unpaired_electrons_tried_in_either_method": [1], "starts": {"HSE06": 3, "r²SCAN": 15}, "largest_force_ev_per_angstrom": 0.01, "relaxed_positions_of_atoms_that_moved_over_0.15_angstrom": {"O1": [5.37, 8.08, 8.71], "O3": [7.57, 2.09, 3.18], "O4": [1.08, 2.82, 8.61], "O7": [1.59, 3.09, 2.84], "O9": [3.73, 4.71, 3.93], "O14": [3.56, 6.39, 1.69], "O15": [6.02, 10.73, 1.11], "O16": [10.95, 1.55, 0.76], "O19": [3.99, 9.61, 10.65], "O20": [6.44, 4.4, 7.17], "O21": [1.3, 7.73, 10.59], "O23": [4.56, 6.54, 10.11], "O25": [5.47, 8.34, 2.0], "O28": [6.57, 4.49, 1.63], "O30": [5.85, 6.35, 3.48], "O31": [2.36, 1.17, 10.71], "O32": [7.52, -1.42, 10.33], "O33": [5.92, 2.41, 0.39], "O34": [9.97, 8.29, 9.07], "O38": [4.04, 3.73, 6.27], "O39": [7.6, 5.07, 9.93], "O41": [9.27, 8.52, 0.79], "O44": [7.02, 4.51, 4.58], "O48": [5.37, -0.31, 3.44], "O49": [10.01, 6.24, 10.61], "O55": [1.77, 5.37, 9.26], "O57": [9.35, 7.43, 5.34], "O58": [7.31, 7.1, 11.75], "O59": [8.26, 1.47, 0.49], "O60": [2.15, 0.82, 4.15], "O63": [4.3, 0.98, 6.94], "O66": [3.26, 3.96, 0.45], "O69": [9.34, 3.54, 1.72], "O70": [7.81, 7.02, 8.17], "O72": [4.07, 6.47, 7.95], "Zr74": [2.74, 7.7, 6.69], "Zr75": [7.41, 9.1, 1.49], "Zr82": [1.61, 1.34, 1.8], "Zr83": [7.85, 3.59, 0.35], "Zr85": [10.75, 1.69, 9.64], "Zr89": [5.29, 5.2, 5.39], "Zr94": [8.11, 6.28, 4.14], "Zr95": [2.29, 3.99, 7.65], "Zr97": [2.37, 5.67, 0.18], "Zr98": [5.59, 6.16, 1.48], "Zr103": [7.0, 8.46, 7.15], "Zr107": [4.4, 10.13, 8.36], "C108": [4.67, 7.01, 8.94]}}, {"charge": "−2", "unpaired_electrons": 0, "carriers": "on or beside the defect", "lowest_of_the_charges_tried_at_fermi_levels": "above 4.13 eV", "formation_energy_in_r2scan_ev": 14.49, "correction_included_in_hse06_ev": 0.81, "bonds_of_the_added_C": "O at 1.26, O at 1.34, Zr at 2.42 Å", "unpaired_electrons_tried_in_either_method": [0, 2], "starts": {"HSE06": 1, "r²SCAN": 22}, "largest_force_ev_per_angstrom": 0.028, "relaxed_positions_of_atoms_that_moved_over_0.15_angstrom": {"O1": [5.43, 8.03, 8.62], "O3": [7.56, 2.03, 3.24], "O7": [1.57, 3.09, 2.8], "O14": [3.55, 6.32, 1.69], "O15": [6.01, 10.83, 1.17], "O16": [10.91, 1.58, 0.73], "O19": [3.93, 9.64, 10.61], "O20": [6.43, 4.36, 7.24], "O21": [1.2, 7.8, 10.62], "O23": [4.89, 6.71, 10.34], "O24": [4.68, 9.18, 6.28], "O28": [6.35, 4.14, 1.69], "O30": [5.84, 6.32, 3.46], "O31": [2.32, 1.14, 10.63], "O32": [7.42, -1.43, 10.39], "O33": [5.88, 2.38, 0.11], "O39": [7.54, 5.05, 9.95], "O41": [9.2, 8.54, 0.79], "O48": [5.33, -0.41, 3.47], "O50": [5.03, 0.94, 9.28], "O52": [4.87, 2.04, 4.05], "O58": [7.38, 6.95, 11.96], "O60": [2.15, 0.8, 4.1], "O62": [3.83, 1.35, 1.65], "O63": [4.35, 0.87, 6.86], "O66": [3.17, 3.97, 0.34], "O69": [9.29, 3.55, 1.72], "O70": [7.87, 6.88, 8.07], "O72": [3.97, 5.92, 7.25], "Zr75": [7.38, 9.11, 1.55], "Zr77": [8.29, 4.49, 8.16], "Zr80": [7.08, 0.59, 10.08], "Zr81": [8.18, 7.36, 10.11], "Zr82": [1.58, 1.35, 1.75], "Zr83": [7.93, 3.56, 0.26], "Zr86": [5.41, 11.15, 5.32], "Zr88": [5.87, 1.91, 2.19], "Zr94": [8.01, 6.26, 4.17], "Zr97": [2.33, 5.71, 0.18], "Zr98": [5.6, 6.01, 1.5], "Zr104": [3.97, 2.29, 10.55], "Zr107": [4.52, 10.02, 8.25], "C108": [5.8, 7.29, 9.68]}}]}